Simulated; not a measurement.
{"formula": "Zr2Ni2SnSb", "space_group": "I-42d", "property": "electric field gradients and quadrupole couplings", "method": {"name": "r²SCAN", "program": "our DFT code", "known_error": "In our tests on 74 crystals, 83 quadrupole couplings of various elements lay typically 10% from the measured ones, and within 25% four times in five, though small ones can be far off."}, "notes": ["The gradients are for atoms at rest. Vzz is the tensor's principal value of largest size. A coupling is the size of eQVzz/h, for the isotope's tabulated quadrupole moment Q (Stone, IAEA, INDC(NDS)-0833, 2021).", "Spin–orbit coupling is left out, which can move the gradients at and beside Sn and Sb. In our tests it moved some heavy elements' by next to nothing, and Bi's in Bi₂Se₃ by over half.", "The gradient at Ni is less sure than the known error says. In our repeats of gradients over 0.3 × 10²¹ V/m² that passed our other checks, our DFT code's and VASP's sizes differed by over a quarter at 17 of 48 sites of Ni and 12 of 44 of Ir, against 4% of all others."], "caution": "Some of these results are doubtful; see the notes after them.", "structure": {"cell": {"a": 6.109, "c": 12.228}, "sites": [["Zr", "8c", 0, 0, 0.248], ["Ni", "8d", 0.254, 0.25, 0.125], ["Sn", "4a", 0, 0, 0], ["Sb", "4b", 0, 0, 0.5]], "relaxed_in": "r²SCAN", "starting_structure": "a guess, made by putting other elements into another crystal's structure, and relaxing or resizing it with learned potentials"}, "values": {"sites": {"Zr": {"Vzz_1e21_V_per_m2": 1.6, "asymmetry": 1.0, "isotope": "91Zr", "quadrupole_coupling_size_MHz": 6.79, "highest_NQR_line_MHz": 1.8}, "Ni": {"Vzz_1e21_V_per_m2": -1.2, "asymmetry": 0.97, "isotope": "61Ni", "quadrupole_coupling_size_MHz": 4.69, "highest_NQR_line_MHz": 2.69}, "Sn": {"Vzz_1e21_V_per_m2": -0.89, "asymmetry": 0.0}, "Sb": {"Vzz_1e21_V_per_m2": 1.3, "asymmetry": 0.0, "Vzz_axis": "along c", "isotope": "121Sb", "quadrupole_coupling_size_MHz": 17.1, "highest_NQR_line_MHz": 5.14}}}, "ground_state": {"method": "r²SCAN", "program": "our DFT code", "energy_above_hull_meV_per_atom": 0, "magnetic_order": "none"}, "notes_on_the_results": {"notes": ["By Löwdin's projections, Sb's p orbital along the axis of Vzz holds 1.27 electrons, and the two across it 1.27 each on average. These counts move charge from anions to cations, so they compare only between sites with like neighbours, and to about 0.03 electron. In our tests an imbalance of under 0.2 electron followed the gradient poorly.", "At Zr, Ni and Sn, a coarser mesh of k-points may change the gradient by up to a quarter, or by 0.04 × 10²¹ V/m² where it is small.", "Where the asymmetry is near 1, Vzz's sign and axis say little."]}, "run_times": {"this_property": ["Our DFT code, r²SCAN single point with electric field gradients (12 atoms, 864 k-points): 20 s on 16 vCPUs (AMD EPYC).", "Our DFT code, r²SCAN single point with electric field gradients (12 atoms, 392 k-points): 44 s on 4 vCPUs (AMD EPYC).", "Our DFT code, r²SCAN single point (12 atoms, 392 k-points): 50 s on 4 vCPUs (AMD EPYC).", "Together these used 12 vCPU-minutes."]}}